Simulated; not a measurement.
{"material": "Mo3Re2C", "space_group": "P4_132 (213)", "method": "Plane-wave PAW DFT in our DFT code, on a perfect, fully ordered crystal, which may really be disordered, or stable only at another pressure or temperature. The main method, r²SCAN, relaxed it at 0 K within its space group, and searched its primitive cell for a lower electronic or magnetic state. Its Fermi surface is in r²SCAN, PBEsol, LAK (the meta-GGA of Lebeda, Aschebrock and Kümmel), HSE06 and r²SCAN with spin–orbit coupling, all from that structure and any moments, with no further search. Spin–orbit coupling is left out unless it's named. The interpolated bands were cut into sheets at a row of energies, for a thermal mean at 295 K, and Chambers's formula was summed over the electrons' semiclassical orbits on them, without magnetic breakdown. Except in any section on phonons, the scattering isn't calculated. Every state is assumed to have either the same mean free path λ or the same relaxation time, whose size then cancels from the weak-field Hall coefficient. In r²SCAN, PBEsol, LAK, HSE06 and r²SCAN with spin–orbit coupling the sheets are the program's coarser ones, since the run with the usual ones failed. The Hall tensors for assumed scattering in r²SCAN, PBEsol, LAK, HSE06 and r²SCAN with spin–orbit coupling, at 295 K, and any bands' parts of them, come instead from further runs, in which our own code summed the weak-field limit of Chambers's formula over the sheets' triangles, with no orbits. Those sheets were cut at the usual accuracy. In r²SCAN, PBEsol, LAK and HSE06 that sum took a denser row of energies, since its terms change sharply with energy.", "definitions": "The Hall tensor R is that of E = (R B) × J, and is negative for electrons. Its mean is a third of its trace. The Hall density is 1/|eR|, from that mean, and counts the carriers only for a single round pocket. ρλ is the resistivity times an equal path, and its mean is that of the mean conductivity. The Hall mobility is the size of the mean R over the mean resistivity, so in an anisotropic metal it mixes directions. It's left out where the anisotropy is extreme, or puts it above the mobility for every choice of axes. The ballistic conductance is per area of the named plane. x lies along a, y in the plane of a and b, and z at right angles to both.", "tests": "Our tests, as shares of a Hall tensor's largest component (or of 0.5e-10 m³/C, if that is more), for assumed scattering: in the main method, finer meshes and sheets moved about 4,000 metals' tensors at 0 K by a median 0.3%, about one in 100 by over 10%, and the worst by 56%. Our own sum over the triangles stands in for the orbits where the usual sheets failed, where ρλ differs over tenfold between directions, or where the tensors at 0 and 295 K lie very far apart. In PBEsol, VASP with BoltzTraP2 repeated 131 cells of up to 8 atoms within a median 2.5% for equal paths and 5% for equal times, though a tenth were over about 20% off, and the worst 73%. The finer settings moved the mean transverse magnetoresistance at 100 T nm by a median 0.3% of itself and up to 20%, where it's over 0.001%. HSE06's k-mesh is twice as coarse as the others', and neither it nor the phonons' meshes were tested.", "lab_check": "Our Hall coefficients missed their lab check, which was fixed beforehand for equal paths. In 15 nonmagnetic compounds at room temperature, two of them silicides and none an aluminide, the main method's differed from the measured ones by a median 59%, with one sign wrong, and 5 of 14 elements' signs were wrong too. For equal times the compounds' differed by 57%, with no sign wrong. With the phonons' own scattering they differed by 39%, with no sign wrong, in the 14 that gave a value. Most of the measurements are of films or were read off figures, and three doubtful ones were left out. Other studies of three of our worst misses, which we looked for only afterwards, differ from those used by up to tenfold and lie nearer to ours, so these figures may overstate our errors up to twofold.", "doubts": ["Some of these results are doubtful; see the notes after them."], "with_the_phonons'_scattering": "Its phonons weren't calculated, so its stability is unchecked too.", "Hall_coefficient_at_295_K_for_assumed_scattering_1e-10_m3_C": {"r²SCAN": {"equal_mean_free_paths": -0.434, "equal_relaxation_times": -0.189}, "PBEsol": {"equal_mean_free_paths": -1.65, "equal_relaxation_times": -0.617}, "LAK": {"equal_mean_free_paths": -0.24, "equal_relaxation_times": -0.621}, "HSE06": {"equal_mean_free_paths": -0.832, "equal_relaxation_times": -1.34}, "r²SCAN with spin–orbit coupling": {"equal_relaxation_times": 0.359}}, "its_mean_for_equal_paths": {"sign": "All 5 methods with a value have it negative, though they share that assumption.", "range_across_methods_1e-10_m3_C": 1.41, "as_percent_of_their_mean_size": 190.0, "equal_times_give_the_opposite_sign_in": ["r²SCAN with spin–orbit coupling"]}, "from_that_mean": {"r²SCAN": {"sign": "as of electrons", "Hall_density_1e22_per_cm3": 14.4, "Hall_density_per_atom": 1.97, "Hall_mobility_for_each_nm_of_path_cm2_V_s": 0.226}, "PBEsol": {"sign": "as of electrons", "Hall_density_1e22_per_cm3": 3.77, "Hall_density_per_atom": 0.517, "Hall_mobility_for_each_nm_of_path_cm2_V_s": 0.863}, "LAK": {"sign": "as of electrons", "Hall_density_1e22_per_cm3": 26.0, "Hall_density_per_atom": 3.56, "Hall_mobility_for_each_nm_of_path_cm2_V_s": 0.124}, "HSE06": {"sign": "as of electrons", "Hall_density_1e22_per_cm3": 7.51, "Hall_density_per_atom": 1.03, "Hall_mobility_for_each_nm_of_path_cm2_V_s": 0.419}}, "by_band_in_r²SCAN_for_equal_paths": {"about": "The bands near the Fermi level, upwards in energy, but for those with next to no part. Two that a screw axis sticks together on a face of the zone count as one.", "bands": [{"percent_of_the_conductivity": 5.7, "part_of_the_mean_Hall_coefficient_1e-10_m3_C": 1.09}, {"percent_of_the_conductivity": 41.6, "part_of_the_mean_Hall_coefficient_1e-10_m3_C": 4.96}, {"percent_of_the_conductivity": 50.9, "part_of_the_mean_Hall_coefficient_1e-10_m3_C": -5.79}, {"percent_of_the_conductivity": 1.8, "part_of_the_mean_Hall_coefficient_1e-10_m3_C": -0.693}]}, "magnetoresistance": {"about": "The rise of the resistivity in a field, in % and to no finer than 0.001, for equal paths. It depends only on the field times the path. A mean is over fields and currents along x, y and z. These values have no lab check.", "transverse_mean": {"r²SCAN": {"100 T nm": 4.6, "1000 T nm": 88.0}, "PBEsol": {"100 T nm": 4.7, "1000 T nm": 95.0}, "LAK": {"100 T nm": 4.0, "1000 T nm": 79.0}, "HSE06": {"100 T nm": 3.9, "1000 T nm": 77.0}, "r²SCAN with spin–orbit coupling": {"100 T nm": 5.3, "1000 T nm": 91.0}}, "longitudinal_mean": {"r²SCAN": {"100 T nm": 3.0, "1000 T nm": 38.0}, "PBEsol": {"100 T nm": 2.7, "1000 T nm": 35.0}, "LAK": {"100 T nm": 2.7, "1000 T nm": 35.0}, "HSE06": {"100 T nm": 2.7, "1000 T nm": 35.0}, "r²SCAN with spin–orbit coupling": {"100 T nm": 3.0, "1000 T nm": 33.0}}}, "Fermi_surface": {"r²SCAN": {"rho_lambda_1e-16_ohm_m2": 19.2, "mean_speed_1e5_m_s": 1.98, "ballistic_conductance_1e15_S_m2": {"(001)": 0.405, "(110)": 0.38, "(111)": 0.384}}, "PBEsol": {"rho_lambda_1e-16_ohm_m2": 19.2, "mean_speed_1e5_m_s": 1.82, "ballistic_conductance_1e15_S_m2": {"(001)": 0.404, "(110)": 0.382, "(111)": 0.385}}, "LAK": {"rho_lambda_1e-16_ohm_m2": 19.3, "mean_speed_1e5_m_s": 2.08, "ballistic_conductance_1e15_S_m2": {"(001)": 0.404, "(110)": 0.379, "(111)": 0.381}}, "HSE06": {"rho_lambda_1e-16_ohm_m2": 19.8, "mean_speed_1e5_m_s": 2.42, "ballistic_conductance_1e15_S_m2": {"(001)": 0.394, "(110)": 0.368, "(111)": 0.37}}, "r²SCAN with spin–orbit coupling": {"rho_lambda_1e-16_ohm_m2": 22.5, "mean_speed_1e5_m_s": 1.67, "ballistic_conductance_1e15_S_m2": {"(001)": 0.346, "(110)": 0.327, "(111)": 0.328}}}, "at_0_K": {"Hall_coefficient_1e-10_m3_C": {"r²SCAN": {"equal_mean_free_paths": 0.634, "equal_relaxation_times": 1.5}}, "largest_change_of_a_component_with_finer_meshes_and_sheets_in_r²SCAN": {"equal_mean_free_paths": {"1e-10_m3_C": 0.007, "percent_of_the_largest_component": 1.0}, "equal_relaxation_times": {"1e-10_m3_C": 0.005, "percent_of_the_largest_component": 0.3}}}, "copper_calculated_likewise": {"Hall_coefficient_at_295_K_1e-10_m3_C": {"with_the_phonons'_scattering": {"r²SCAN": -0.399, "PBEsol": -0.389, "RPBE": -0.477}, "equal_mean_free_paths": {"r²SCAN": -0.357, "PBEsol": -0.358, "LAK": -0.35, "HSE06": -0.375}, "equal_relaxation_times": {"r²SCAN": -0.452, "PBEsol": -0.453, "LAK": -0.444, "HSE06": -0.472}}, "transverse_magnetoresistance_at_100_T_nm_percent": {"r²SCAN": 0.027, "PBEsol": 0.027, "LAK": 0.027, "HSE06": 0.028}}, "structure_in_r²SCAN": {"conventional_cell": {"lengths_A": [6.9013, 6.9013, 6.9013], "angles_deg": [90.0, 90.0, 90.0]}, "primitive_vectors_A": [[6.9013, 0.0, 0.0], [0.0, 6.9013, 0.0], [0.0, 0.0, 6.9013]], "fractional_sites": [["Mo", 0.125, 0.206, 0.456], ["Mo", 0.375, 0.794, 0.956], ["Mo", 0.875, 0.706, 0.044], ["Mo", 0.625, 0.294, 0.544], ["Mo", 0.456, 0.125, 0.206], ["Mo", 0.956, 0.375, 0.794], ["Mo", 0.044, 0.875, 0.706], ["Mo", 0.544, 0.625, 0.294], ["Mo", 0.206, 0.456, 0.125], ["Mo", 0.794, 0.956, 0.375], ["Mo", 0.706, 0.044, 0.875], ["Mo", 0.294, 0.544, 0.625], ["Re", 0.0686, 0.0686, 0.0686], ["Re", 0.4314, 0.9314, 0.5686], ["Re", 0.9314, 0.5686, 0.4314], ["Re", 0.5686, 0.4314, 0.9314], ["Re", 0.8186, 0.3186, 0.1814], ["Re", 0.6814, 0.6814, 0.6814], ["Re", 0.3186, 0.1814, 0.8186], ["Re", 0.1814, 0.8186, 0.3186], ["C", 0.375, 0.375, 0.375], ["C", 0.125, 0.625, 0.875], ["C", 0.625, 0.875, 0.125], ["C", 0.875, 0.125, 0.625]]}, "notes_on_the_results": {"doubts": ["In HSE06 the program warned of a possible lower state, with a gap or unpaired spins, though true metals can get that warning too. None was searched for.", "In r²SCAN its bands' parts of the mean Hall coefficient for equal paths nearly cancel, so unequal scattering could change even its sign.", "In r²SCAN with spin–orbit coupling the Hall tensor's terms change sharply with energy, which our row of energies may not resolve, so at 295 K it may be 10% off or more."]}, "run_times": ["r²SCAN relaxation of the crystal, with a search for lower electronic states, in our DFT code (24 atoms): 272 s on 32 vCPUs (Intel Xeon).", "r²SCAN Fermi sheets at 295 K, with their orbits in a magnetic field, in our DFT code, in which at least one calculation stopped for want of memory: 146 s on 16 vCPUs (AMD EPYC).", "r²SCAN Fermi sheets at 295 K, with their orbits in a magnetic field, in our DFT code (24 atoms): 196 s on 16 vCPUs (Intel Xeon).", "r²SCAN Fermi sheets at 0 K, with their orbits in a magnetic field, in our DFT code, 2 runs (24 atoms): 91 to 191 s each on 16 vCPUs (Intel Xeon).", "PBEsol Fermi sheets at 295 K, with their orbits in a magnetic field, in our DFT code, in which at least one calculation stopped for want of memory: 150 s on 16 vCPUs (Intel Xeon).", "PBEsol Fermi sheets at 295 K, with their orbits in a magnetic field, in our DFT code (24 atoms): 116 s on 16 vCPUs (Intel Xeon).", "LAK Fermi sheets at 295 K, with their orbits in a magnetic field, in our DFT code, in which at least one calculation stopped for want of memory: 187 s on 16 vCPUs (AMD EPYC).", "LAK Fermi sheets at 295 K, with their orbits in a magnetic field, in our DFT code (24 atoms): 74 s on 16 vCPUs (Intel Xeon).", "HSE06 Fermi sheets at 295 K, with their orbits in a magnetic field, in our DFT code, in which at least one calculation stopped for want of memory: 259 s on 16 vCPUs (AMD EPYC).", "HSE06 Fermi sheets at 295 K, with their orbits in a magnetic field, in our DFT code (24 atoms): 78 s on 16 vCPUs (AMD EPYC).", "r²SCAN with spin–orbit coupling Fermi sheets at 295 K, with their orbits in a magnetic field, in our DFT code, in which at least one calculation stopped for want of memory: 670 s on 16 vCPUs (Intel Xeon).", "r²SCAN with spin–orbit coupling Fermi sheets at 295 K, with their orbits in a magnetic field, in our DFT code (24 atoms): 459 s on 16 vCPUs (Intel Xeon).", "r²SCAN Fermi sheets at 295 K, for the sum over their triangles, in our DFT code, 2 runs (24 atoms): 491 to 2,436 s each on 16 vCPUs (AMD EPYC, Intel Xeon).", "PBEsol Fermi sheets at 295 K, for the sum over their triangles, in our DFT code, 2 runs (24 atoms): 948 to 1,499 s each on 16 vCPUs (Intel Xeon).", "LAK Fermi sheets at 295 K, for the sum over their triangles, in our DFT code, 2 runs (24 atoms): 541 to 1,066 s each on 16 vCPUs (AMD EPYC).", "HSE06 Fermi sheets at 295 K, for the sum over their triangles, in our DFT code, 2 runs (24 atoms): 1,946 to 3,362 s each on 16 vCPUs (Intel Xeon).", "r²SCAN with spin–orbit coupling Fermi sheets at 295 K, for the sum over their triangles, in our DFT code, in which at least one calculation stopped for want of memory, 2 runs: 363 to 503 s each on 16 vCPUs (AMD EPYC, Intel Xeon).", "r²SCAN with spin–orbit coupling Fermi sheets at 295 K, for the sum over their triangles, in our DFT code, in which at least one calculation stopped for want of memory, 2 runs: 229 to 337 s each on 32 vCPUs (AMD EPYC, Intel Xeon).", "r²SCAN with spin–orbit coupling Fermi sheets at 295 K, for the sum over their triangles, in our DFT code (24 atoms): 2,809 s on 32 vCPUs (AMD EPYC).", "Fermi sheets in our DFT code, for the sum over their triangles, with no result as it passed its time limit: 14,404 s on 32 vCPUs (Intel Xeon)."]}